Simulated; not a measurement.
{"formula": "Cs2Cu3VF12", "space_group": "C2/m", "property": "refractive index and optical absorption", "method": {"name": "r²SCAN+U by independent particles, moved to HSE06's gap, without excitons, local fields, phonons or spin–orbit coupling", "program": "dft", "known_error": "We have no test on magnets, and in our tests on 54 other crystals with direct gaps over 1.2 eV, it missed the refractive index measured below the gap by 3% on average."}, "notes": ["The onsets share the error of HSE06's gap. In our tests on 44 magnetic insulators of 3d metals, HSE06 missed the measured gap, mostly an edge of absorption, by 0.7 eV on average, and was usually too wide.", "The remaining notes are on the crystal's structure and ground state.", "r²SCAN+U can choose the wrong magnetic order, or give one to a crystal that really has none.", "With a U, an order of the d orbitals can distort a crystal far more than it really does."], "caution": "Some of these results are doubtful; see the notes after them.", "values": {"refractive_index_at_long_wavelengths": 1.58, "electronic_permittivity": 2.49, "refractive_index_at_589_nm": 1.61, "refractive_index_at_589_nm_by_polarisation": {"at 11° from c": 1.58, "along b": 1.62, "at 21° from a": 1.63}, "birefringence_at_long_wavelengths": 0.046, "birefringence_at_589_nm": 0.05, "abbe_number": 23, "onset_of_direct_absorption_at_1_per_μm_eV": 3.56, "onset_above_band_gap_eV": 0.27, "onset_of_direct_absorption_at_10_per_μm_eV": 3.76, "direct_absorption_at_589_nm_per_μm": 0, "efficiency_of_an_ideal_solar_cell_0.5_μm_thick_by_direct_absorption_percent": 1.2}, "structure": {"cell": {"a": 12.238, "b": 7.04, "c": 7.765, "beta": 122.02}, "sites": [["Cs", "4i", 0.3859, 0, 0.66], ["Cu", "2a", 0, 0, 0], ["Cu", "4e", 0.25, 0.25, 0], ["V", "2c", 0, 0, 0.5], ["F", "4i", 0.0751, 0, 0.3439], ["F", "4i", 0.3189, 0, 0.0635], ["F", "8j", 0.1135, 0.1894, 0.657], ["F", "8j", 0.1222, 0.1952, 0.0601]], "relaxed_in": "r²SCAN+U (U = 1 eV on V)", "starting_structure": "a calculated one from the Alexandria database"}, "ground_state": {"method": "r²SCAN+U", "program": "dft", "energy_above_hull_meV_per_atom": 0, "magnetic_order": "ferrimagnetic"}, "notes_on_the_results": {"notes": ["Every transition is moved up by 2.20 eV, which makes the least direct gap 3.36 eV, as in HSE06. The band gap in HSE06 is 3.29 eV, and without phonons nothing is absorbed between the two.", "The transition across r²SCAN+U's least direct gap, at Γ, is forbidden or nearly so: its Kane energy 2|p|²/m is under 0.01 eV. No transition at that point up to 3.0 eV higher has a mean Kane energy of 1 eV.", "Some polarisation reaches 1 per μm at 3.47 eV, and at 3.62 eV all of them do, a spread of 0.14 eV. The first polarisation lies at 13° from a and the last at 12° from a, 1° apart.", "Up to 10 eV, the mean ε₂, smoothed by 0.1 eV, has 6 peaks, of which the lowest in energy and the most prominent are 1.1 at 3.8 eV, 1.0 at 5.1 eV, 1.3 at 7.1 eV and 1.4 at 8.1 eV.", "The shift exceeds the gap that it corrects, so the strength of the absorption near the edge is uncertain. Where that absorption is strong, the index is uncertain too, even at long wavelengths. In a magnet one shift for all transitions is crude, and those within an ion's own shell, which colour many such crystals, are missing.", "The remaining notes are on the crystal's structure and ground state.", "The crystal's structure is within 0.1 Å of space group R-3m.", "The crystal's relaxation began in space group R-3m with 18 atoms in the primitive cell, and didn't keep that symmetry.", "The crystal has moments on Cu, which has no U, and in our tests on such compounds the gap in r²SCAN+U was typically a third of HSE06's."]}, "run_times": {"this_property": ["HSE06 single point with band energies (18 atoms, 3×3×3 k-mesh, bands at 6 k-points, spin-polarised): 83 s on 16 vCPUs (Intel Xeon).", "r²SCAN+U single point with independent-particle optics (18 atoms, 144 k-points, 72-point k-mesh for the optics, 150 bands, k·p interpolation between the k-points, spin-polarised): 65 s on 16 vCPUs (Intel Xeon).", "r²SCAN+U single point with independent-particle optics (18 atoms, 144 k-points, 1 k-point for the optics, 29 empty bands, spin-polarised): 82 s on 16 vCPUs (Intel Xeon).", "Together these used 61 vCPU-minutes."]}}